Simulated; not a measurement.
{"formula": "Cs2HgGeCl6", "space_group": "Fm-3m", "property": "relaxed structure and formation energy", "method": {"name": "r²SCAN+rVV10", "program": "dft"}, "notes": ["A learned potential took the relaxation's first steps, and DFT finished it. No distortion of lower symmetry was looked for, except any that an order of spins or orbitals brings, so the crystal may be unstable against one.", "The values with spin–orbit coupling rest on a further run, with no atom moved. All the others leave it out.", "The hull is built from a list of measured and predicted phases of these elements, in the same method. Most of those were relaxed by a learned potential and then loosely by DFT, which in a few left the potential's cell as it was.", "Our list of phases has no other structure of this formula, so none was compared."], "caution": "Some of these results are doubtful; see the notes after them.", "values": {"formation_energy_eV_per_atom": -1.541, "energy_above_hull_meV_per_atom": 29, "cohesive_energy_eV_per_atom": 2.96, "band_gap_eV": 0.73, "gap_is_direct": false, "least_direct_gap_eV": 1.69, "density_g_per_cm3": 4.3, "volume_Å3_per_atom": 29.03, "magnetic_order": "none", "formation_energy_with_spin_orbit_eV_per_atom": -1.537, "band_gap_with_spin_orbit_eV": 0.72, "least_direct_gap_with_spin_orbit_eV": 1.69, "dimensions_of_bonding": 3, "is_polar": false, "nearest_neighbours_Å": {"Ge–Cl": 2.6, "Hg–Cl": 2.66, "Cs–Cl": 3.72}, "neighbours": {"Cs": "12 Cl at 3.72 Å [CsCl₁₂ cuboctahedron]", "Hg": "6 Cl at 2.66 Å [HgCl₆ octahedron]", "Ge": "6 Cl at 2.60 Å [GeCl₆ octahedron]", "Cl": "1 Ge at 2.60 Å, 1 Hg at 2.66 Å (Ge–Cl–Hg 180°) and 4 Cs at 3.72 Å"}, "lowest_mixture_of_other_formulas": [{"formula": "Cs2GeCl6", "space_group": "Fm-3m", "share_of_atoms": 0.9, "formation_energy_eV_per_atom": -1.744, "structure_is_from": "the Materials Project"}, {"formula": "Hg", "share_of_atoms": 0.1}], "energy_above_that_mixture_meV_per_atom": 29}, "structure": {"cell": {"a": 10.511}, "sites": [["Cs", "8c", 0.25, 0.25, 0.25], ["Hg", "4a", 0, 0, 0], ["Ge", "4b", 0.5, 0.5, 0.5], ["Cl", "24e", 0.2531, 0, 0]], "relaxed_in": "r²SCAN+rVV10", "before_relaxation": {"source": "a calculated one from the Alexandria database", "space_group": "Fm-3m", "cell": {"a": 10.734}, "sites": [["Cs", "8c", 0.25, 0.25, 0.25], ["Hg", "4a", 0, 0, 0], ["Ge", "4b", 0.5, 0.5, 0.5], ["Cl", "24e", 0.2538, 0, 0]]}}, "notes_on_the_results": {"notes": ["Through its 6 Cl, Hg shares corners with 6 Ge. Through its 6 Cl, Ge shares corners with 6 Hg. That count leaves out Cs.", "The formation energy is relative to bcc Cs, solid Hg, diamond Ge and Cl₂ molecules.", "No moments survive from a start with parallel spins.", "The band gap is indirect, from X to L. The least direct gap lies at a point near k = (0.71, 0.54, 0.25). Here k is in the reciprocal axes of the conventional cell.", "At its size, the gap in r²SCAN+rVV10 is typically 20 to 40% too narrow, by our tests, and can be under half the real one."], "on_the_method": {"known_error": "On compounds with a large volume per atom in our tests, it missed measured formation enthalpies by 0.06 eV per atom and volumes by 1.7% on average. Its competing phases and elements may have used any of our builds. Put on one zero, their energies agreed within 0.13 meV per atom in nine of ten, but about one magnetic run in fifty ended in another state."}}, "run_times": {"relaxation_and_ground_state": ["The learned potential PET-MAD, first guess at the structure, which DFT may not use (10 atoms): 9 s on 4 vCPUs (AMD EPYC).", "r²SCAN+rVV10 single point, 3 runs (10 atoms): from 10 s (3×3×3 k-mesh) to 14 s (5×5×5 k-mesh) on 4 vCPUs (Intel Xeon), summing to 38 s.", "r²SCAN+rVV10 relaxation (10 atoms, 3×3×3 k-mesh, 5 steps): 18 s on 4 vCPUs (Intel Xeon).", "r²SCAN+rVV10 single point with band energies, 3 runs (10 atoms, 3×3×3 k-mesh): from 14 s (bands at 15 k-points) to 15 s (bands at 18 k-points) on 4 vCPUs (Intel Xeon), summing to 44 s.", "r²SCAN+rVV10+SOC single point with band energies (10 atoms, 3×3×3 k-mesh, bands at 8 k-points): 6 s on 16 vCPUs (Intel Xeon).", "Together these used 8.9 vCPU-minutes."]}}